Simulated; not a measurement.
{"formula": "Cs2EuV4O12", "space_group": "P4/mmm", "property": "band gap", "method": {"name": "HSE06, without phonons or spin–orbit coupling", "program": "our DFT code", "known_error": "In our tests on three rock-salt chalcogenides of divalent europium, HSE06's gap was 1 to 1.5 eV narrower than the measured one, and we have no test on its other compounds."}, "notes": ["With divalent europium this gap depends on the code: VASP's is usually about 0.3 eV narrower than our DFT code's.", "HSE06 with spin–orbit coupling isn't set up here for magnets.", "The remaining notes are on the crystal's structure and ground state.", "r²SCAN can make the volume of a compound of divalent Eu 5% too small.", "r²SCAN can choose the wrong magnetic order in a metal."], "caution": "The crystal's structure or ground state is in some doubt; see the notes after the results.", "structure": {"cell": {"a": 7.825, "c": 5.572}, "sites": [["Cs", "2e", 0, 0.5, 0.5], ["Eu", "1b", 0, 0, 0.5], ["V", "4j", 0.2737, 0.2737, 0], ["O", "4n", 0.237, 0.5, 0], ["O", "8r", 0.1893, 0.1893, 0.244]], "relaxed_in": "r²SCAN", "starting_structure": "a guess, made by putting other elements into another crystal's structure, and relaxing or resizing it with learned potentials"}, "values": {"band_gap_eV": 0.53, "gap_type": "direct", "valence_top_at": "M", "conduction_bottom_at": "M", "least_direct_gap_eV": 0.53, "band_gap_with_spin_orbit_eV": null}, "ground_state": {"method": "r²SCAN", "program": "our DFT code", "energy_above_hull_meV_per_atom": 14, "band_gap_eV": 0.0, "magnetic_order": "ferromagnetic"}, "notes_on_the_results": {"notes": ["Both edges belong to the majority spin.", "The structure was relaxed as a metal's, since r²SCAN leaves it no gap.", "The remaining notes are on the crystal's structure and ground state.", "r²SCAN puts europium's filled 4f states too high, which often closes a gap, and then makes its magnetic order unreliable. In that functional the crystal's electrons nearly fill whole bands, so the real one may well be a semiconductor."]}, "run_times": {"this_property": ["Our DFT code, HSE06 single point with band energies, 2 runs (19 atoms, 54 k-points, spin-polarised): 5.1 min (bands at 3 k-points) and 16 min (bands at 8 k-points) on 16 vCPUs.", "Our DFT code, HSE06 single point with band energies (19 atoms, 54 k-points, bands at 8 k-points, spin-polarised): 5.9 min on 32 vCPUs (Intel Xeon).", "Our DFT code, PBEsol+U single point (19 atoms, 8 k-points, spin-polarised): 30 s on 4 vCPUs (Intel Xeon).", "Our DFT code, PBEsol+U search for the lowest filling of the orbitals (19 atoms, 8 k-points, spin-polarised, light settings): 23 s on 4 vCPUs (Intel Xeon).", "Our DFT code, PBEsol+U single point (19 atoms, 8 k-points, spin-polarised): 10 s on 4 vCPUs (Intel Xeon).", "Together these used 8.9 vCPU-hours."]}}